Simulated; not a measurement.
{"formula": "LuNi0.5Mn0.5O3", "space_group": "Pnma", "property": "random alloy", "of": {"alloy": "LuNi1-xMnxO3", "x": 0.5}, "method": {"name": "r²SCAN+U (U = 1.7 eV on Mn and 2.4 eV on Ni) on a special quasirandom cell of 80 atoms, at 0 K and without the entropy of mixing; the gap is HSE06's without spin–orbit coupling, from that cell's highest filled level to its lowest empty one", "program": "The DFT code, and icet 4.0 for the arrangement", "known_error": "In our tests on 44 magnetic insulators of 3d metals, HSE06 missed the measured gap, mostly an edge of absorption, by 0.7 eV on average, and was usually too wide."}, "notes": ["The gap is that of one small arrangement, whose outermost levels may lie on a few atoms, so it can differ in a larger cell.", "HSE06 can hold up the moments of an open d shell, and open a false gap in a compound that is really a metal, or make a real gap far too wide.", "r²SCAN+U can choose the wrong magnetic order for an end member, or give one to a crystal that really has none.", "The distances are means over each shared site's 6 nearest atoms.", "The formation energy is relative to hcp Lu (ferromagnetic in r²SCAN, unlike the real metal; the moments lower that metal by about 25 meV per Lu atom), Mn's fitted energy, Ni's fitted energy and O₂'s fitted energy."], "structure": {"cell": {"a": 5.514, "b": 7.435, "c": 5.148}, "sites": [["Lu", "4c", 0.0763, 0.25, 0.4785], [{"Ni": 0.5, "Mn": 0.5}, "4a", 0, 0, 0], ["O", "4c", 0.4591, 0.25, 0.6169], ["O", "8d", 0.1937, 0.5586, 0.688]], "relaxed_in": "r²SCAN+U", "starting_structure": "one between the relaxed LuNiO3 and LuMnO3, both begun in the structure of LuNiO3, which is a measured one from the Crystallography Open Database"}, "values": {"band_gap_eV": 1.65, "mixing_energy_meV_per_atom": -56.1, "interaction_parameter_eV_per_shared_site": -1.123, "formation_energy_eV_per_atom": -2.799, "net_spin_moment_μB_per_atom": 0.5, "mean_sizes_of_spin_moments_in_atomic_spheres_μB": {"Mn": 2.72, "Ni": 1.61}, "density_g_per_cm3": 8.8, "volume_Å3_per_atom": 10.55, "volume_above_vegards_law_percent": -0.9, "mean_nearest_neighbour_distances_Å": {"Ni–O": 2.04, "Mn–O": 1.92}}, "measured": ["Measured on undoped Lu2NiMnO6 (P21/c): band gap 1.56 eV (UV-visible absorption)."], "ground_state": {"method": "r²SCAN+U", "program": "dft", "energy_above_hull_meV_per_atom": 37}, "notes_on_the_results": {"notes": ["Among measured and predicted phases the hull is of Lu2NiMnO6 (P2_1/c), and lies 93 meV per atom below the end members in this structure, from which the mixing energy is taken.", "The cell's spins were started in the ferromagnetic order that was found for LuMnO3, but any on Ni as they lie in LuNiO3, with its ions' orbitals filled as in the end members. No other start was tried, so a lower state may exist, and a real alloy's spins may be disordered. The mixing energy is taken from each end member's own lowest state, which for LuNiO3 is ferromagnetic.", "The structure is the supercell's average, in LuNiO3's symmetry, and the atoms lie up to 0.16 Å from its sites. A learned potential took the relaxation's first steps, and DFT finished it.", "The crystal lies 37 meV per atom above another structure of this formula, one built by analogy with a form of Ho₂NiMnO₆, in space group P2_1/c. That structure has a formation energy of −2.836 eV per atom and 10.5 Å³ per atom, and is listed with 20 atoms in its primitive cell. On its own mesh of k-points, that structure's gap is 2.2 eV in r²SCAN+U (a full calculation may find another magnetic order, and a gap that differs by about 1 eV)."]}, "run_times": {"this_property": ["r²SCAN+U single point, 21 runs (20 atoms): from 13 s (24 k-points, spin-polarised, light settings) to 46 s (48 k-points, spin-polarised) on 4 vCPUs (AMD EPYC), summing to 10 min.", "r²SCAN+U single point, 22 runs (spin-polarised): from 13 s (20 atoms, 96 k-points, light settings) to 87 s (40 atoms, 96 k-points) on 16 vCPUs (AMD EPYC), summing to 14 min.", "r²SCAN+U search for the lowest filling of the orbitals, 7 runs (20 atoms, spin-polarised, light settings): from 22 s to 46 s (both of those: 12 k-points) on 4 vCPUs, summing to 4.4 min.", "r²SCAN+U relaxation, 8 runs (spin-polarised): from 15 s (20 atoms, 54 k-points, 6 steps) to 3.6 min (40 atoms, 48 k-points, 12 steps) on 16 vCPUs (AMD EPYC), summing to 9.7 min.", "r²SCAN+U single point, 5 runs (spin-polarised, light settings): from 31 s (20 atoms, 96 k-points) to 2.2 min (40 atoms, 48 k-points) on 16 vCPUs (AMD EPYC), summing to 6.0 min.", "r²SCAN+U single point with band energies, 3 runs (20 atoms, 192 k-points, spin-polarised): from 26 s (bands at 15 k-points) to 43 s (bands at 201 k-points) on 16 vCPUs (AMD EPYC), summing to 1.8 min.", "The learned potential PET-OMat, first guess at the structure, which DFT may not use (20 atoms): 8 s on 4 vCPUs (Intel Xeon).", "r²SCAN+U single point, 14 runs (20 atoms, spin-polarised): from 21 s (24 k-points, light settings) to 83 s (96 k-points, light settings) on 4 vCPUs (Intel Xeon), summing to 10 min.", "r²SCAN+U single point, 26 runs (spin-polarised): from 10 s (20 atoms, 96 k-points, light settings) to 16 min (80 atoms, 48 k-points) on 16 vCPUs, summing to 31 min.", "r²SCAN+U relaxation, 7 runs (spin-polarised): from 18 s (20 atoms, 48 k-points, 6 steps) to 7.7 min (80 atoms, 3×3×3 k-mesh, 5 steps) on 16 vCPUs, summing to 13 min.", "r²SCAN+U single point with band energies, 7 runs (spin-polarised): from 15 s (20 atoms, 200 k-points, bands at 11 k-points) to 17 min (80 atoms, 48 k-points, bands at 66 k-points) on 16 vCPUs, summing to 47 min.", "The learned potential PET-OMat, relaxations of the shaken end members, with the choice of their supercell (80 atoms): 39 s on 4 vCPUs (Intel Xeon).", "icet and the learned potential PET-OMat, search for a special quasirandom structure, and its relaxation to start DFT from (80 atoms): 39 s on 4 vCPUs (Intel Xeon).", "HSE06 single point with band energies (80 atoms, 8 k-points, bands at 3 k-points, spin-polarised): 3.6 min on 32 vCPUs (AMD EPYC).", "Together these used 36 vCPU-hours.", "Its runs, timed or not, include those on its pure end members."]}}